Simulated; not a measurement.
{"formula": "ScHfCo4", "space_group": "F-43m", "property": "magnetic moments under pressure", "method": {"name": "r²SCAN, from cells of slightly less and more volume with the shape and atoms relaxed, at 0 K", "program": "dft", "known_error": "In our tests of r²SCAN on three strongly magnetic metals, the net moment's fall with pressure was within 12% of the measured one in two of them, but three times too small in YFe₂, and in 29 crystals whose d ln m/d ln V was 1 or more, another meta-GGA found no magnetic order in half, and typically differed by a factor of two in the rest."}, "notes": ["The values leave out spin–orbit coupling.", "The remaining notes are on the crystal's structure and ground state.", "r²SCAN puts the magnetic metals Cr, Fe and Co too low in energy beside many of their compounds, so one that has been made can seem unstable, most of all where that element is among its competing phases.", "r²SCAN can give a metal moments that are too large, or that the real one lacks, and can choose the wrong order."], "structure": {"cell": {"a": 6.882}, "sites": [["Sc", "4a", 0, 0, 0], ["Hf", "4c", 0.25, 0.25, 0.25], ["Co", "16e", 0.6249, 0.6249, 0.6249]], "relaxed_in": "r²SCAN", "starting_structure": "a calculated one from the Alexandria database"}, "values": {"log_moment_slope_with_log_volume": 1.71, "hydrostatic_bulk_modulus_GPa": 158}, "ground_state": {"method": "r²SCAN", "program": "dft", "energy_above_hull_meV_per_atom": 18, "magnetic_order": "ferromagnetic"}, "notes_on_the_results": {"notes": ["With 2% less and more volume (steps of 0.02 in ln V), and the shape and atoms relaxed, in the same magnetic order, the pressure changes by +3.30 and −3.03 GPa, which is a bulk modulus of 158 GPa.", "The integral of the spin density's size, which is 1.20 μB per atom, changes by −3.47% when squeezed and by +3.37% when stretched, so d ln m/d ln V is 1.71. The net moment changes by −0.140 and +0.132 μB per formula unit."]}, "run_times": {"this_property": ["r²SCAN relaxation in a fixed cell, 3 runs (6 atoms, 10×10×10 k-mesh, spin-polarised): from 8 s (1 step) to 18 s (3 steps) on 16 vCPUs (Intel Xeon), summing to 43 s."]}}